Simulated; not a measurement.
{"formula": "TiMn3Pt12", "space_group": "P4/mmm", "property": "plasma frequency and Fermi velocity", "method": {"name": "r²SCAN", "program": "The DFT code and BoltzTraP2 26.3.1", "known_error": "In our tests on 28 metals, its plasma frequencies missed the measured ones by 13% in the median and were mostly too high, most of all in the magnets Fe and FeSn, at 1.7 and 2.6 times the measured."}, "notes": ["BoltzTraP2 interpolated the bands from 1467 irreducible k-points. The sums over the Fermi surface are at 300 K, without spin–orbit coupling. The plasma frequency is Drude's, unscreened. All electrons are taken to have one mean free path λ, which isn't calculated. Correlations that make electrons heavier are left out.", "These are the figures of the magnetic order that is given, and can change much with that order.", "The remaining notes are on the crystal's structure and ground state.", "r²SCAN can give a metal moments that are too large, or that the real one lacks, and can choose the wrong order."], "structure": {"cell": {"a": 3.914, "c": 15.642}, "sites": [["Ti", "1a", 0, 0, 0], ["Mn", "1b", 0, 0, 0.5], ["Mn", "2g", 0, 0, 0.252], ["Pt", "1c", 0.5, 0.5, 0], ["Pt", "1d", 0.5, 0.5, 0.5], ["Pt", "2h", 0.5, 0.5, 0.2493], ["Pt", "4i", 0, 0.5, 0.1231], ["Pt", "4i", 0, 0.5, 0.3752]], "relaxed_in": "r²SCAN", "starting_structure": "a calculated one from the Alexandria database"}, "values": {"plasma_frequency_eV": 4.19, "rms_fermi_velocity_1e5_m_per_s": 3.71, "resistivity_times_mean_free_path_1e-16_ohm_m2": 11.6, "lowest_plasma_frequency_eV": 3.82, "highest_plasma_frequency_eV": 4.37, "resistivity_times_mean_free_path_along_best_axis_1e-16_ohm_m2": 10.7, "resistivity_times_mean_free_path_along_worst_axis_1e-16_ohm_m2": 13.8, "spin_polarisation_of_current_percent": 5}, "ground_state": {"method": "r²SCAN", "program": "dft", "energy_above_hull_meV_per_atom": 3, "magnetic_order": "ferromagnetic"}, "notes_on_the_results": {"notes": ["The plasma frequency is 4.37 eV in the ab plane and 3.82 along c, with a root mean square of 4.19.", "The resistivity times λ is 10.7 × 10⁻¹⁶ Ω m² in the ab plane and 13.8 along c, with a harmonic mean of 11.6.", "The mean plasma frequency is 3.04 eV for the majority spin and 2.89 eV for the minority spin, which add in squares. In these sums the two spins have 0.43 and 0.30 states per eV and atom, with root-mean-square velocities of 3.51 and 3.98 × 10⁵ m/s. With one relaxation time, the current's spin polarisation is 5%, in favour of the majority spin."]}, "run_times": {"this_property": ["r²SCAN single point with band energies, 20 runs (16 atoms, 1,152 k-points, spin-polarised): from 32 s (bands at 44 k-points) to 92 s (bands at 244 k-points) on 16 vCPUs (AMD EPYC), summing to 21 min.", "BoltzTraP2, band interpolation and Boltzmann transport, 5 runs (16 atoms, 26 bands): from 7 s (44 irreducible k-points) to 24 s (1,467 irreducible k-points) on 4 vCPUs (AMD EPYC), summing to 58 s.", "Together these used 5.6 vCPU-hours."]}}